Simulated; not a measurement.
{"step": "H in a bond of the channel → H on the interface's O, in a cell of charge +1", "site": "one of the stack's own O atoms", "place": "0.1 Å into the Si₀.₅Ge₀.₅ from interface 2, strained Si₀.₅Ge₀.₅(001) under SiO₂", "stack": "SiO₂ on strained Si₀.₅Ge₀.₅(001)", "series": ["a proton that crosses the interface in a stack of SiO₂ on strained Si₀.₅Ge₀.₅(001)"], "model": "The clean cell has 208 atoms and is 10.9 × 10.9 Å in the plane. It repeats 18 Å of Si₀.₅Ge₀.₅ and 12 Å of amorphous SiO₂, with no vacuum. In the plane the Si₀.₅Ge₀.₅ has r²SCAN's lattice constant of Si (a = 5.444 Å). The alloy is ordered, but its atoms that bond to the film's anions are all Si, and so are those that bear H. Its band edges are those of a 16-atom cell, which in r²SCAN lay within 0.06 eV (about 10% of the gap) of the mean of six random 64-atom ones. The film is one small, fully bonded network of about 2.2 g/cm³, which stands in for the glass. The channel's atoms with one, two and three bonds to O number 2, 5 and 2 at interface 1, and 2, 5 and 0 at interface 2. The cell has the bonds of a model of SiO₂ on Si(001). That is one of 48 networks that were annealed by switching bonds under a model of springs, with six H atoms on chosen sorts of site. The learned potential PET-MAD relaxed the lowest, and r²SCAN chose among eight for a low energy, a clean gap, a small field in the channel and a usual density. The cell was aged until 47 anneals and pushes with PET-MAD proposed nothing that r²SCAN put 0.01 eV lower. r²SCAN then relaxed its atoms and its period. A real interface has many local structures, and this is only one. The disorder of so small a cell leaves a built-in field of about 0.5 V/nm in the film, in HSE06, which shifts its levels with depth.", "method": "Plane-wave PAW DFT in our DFT code, with waves that fade out about a cutoff of 510 eV and end at 561, the one k-point (¼, ¼, ¼) and 0.01 eV of Gaussian smearing. A model of springs sketched routes for this step, with its possible partners and the sides from which they meet. A learned potential followed those, and proposed 3 routes. The meta-GGA r²SCAN took a single point at each one's top, and relaxed the ends of each, with all atoms free in a fixed lattice. It ran a climbing-image nudged elastic band of five inner images on 3 of them, and the one with about the lowest top is given, with a preference for the named bonds and for low ends. The screened hybrid HSE06 then relaxed that route's ends and band again. The values in the double range-separated hybrid HISS are single points on HSE06's structures. A charge's periodic images are removed by this study's own solution of Komsa and Pasquarello's model for layered dielectrics. A band edge is the bulk's in the same functional, lined up by the potential in its layer. Every functional's start, top and end were solved with a search for lower electronic states. This is one step at one site of one model, and another mechanism can be lower. The energies have no vibrations, tunnelling or temperature.", "known_errors": "Against 10 measured activation energies of H₂'s reaction with dangling bonds and of the H's loss, with zero-point terms, HSE06 was 0.35 eV off on average (16% of their size). That missed our marks, but beat predicting no change between like cases. The others' mean misses were: HISS 0.36 eV (17%), r²SCAN 0.39 eV (18%). At the Si and Ge of a channel, its barriers counted from H₂ in the gas were on average 0.33 eV too low (21%), and its energies to free an H atom 0.48 eV too high (18%). Some of the measured barriers count from H₂ dissolved in the oxide, which could move that first error by 0.1 eV (6%) either way. Those are all in Si, SiGe, SiC or SiO₂, and no other material's, passivant's or step's energy was checked. In 162 cases drawn at random, a wider search from another seed found a top over 0.1 eV lower in r²SCAN for 11, by up to 1.05 eV (65% of its barrier). In 124 cases, VASP's r²SCAN barrier on the same structures differed by 0.01 eV on average (0.9%).", "notes": ["In HSE06 the path passes a well of at least 0.59 eV, so it is more than one step, and only one of its tops was climbed.", "In r²SCAN the path passes a well of at least 0.57 eV, so it is more than one step, and only one of its tops was climbed."], "conventions": "The reaction energy is the end's less the start's. Each is this route's own local minimum, with the reactants or the products side by side, and their lowest form can lie well under it. Atoms keep their numbers in the clean stack, but for added ones and the site's own H, which follow those, and z runs across the layers. Each near atom is given in one periodic image, so a bond may cross the cell's edge. An IAO charge is an atom's charge in our DFT code's intrinsic atomic orbitals. This thin cell's gap is wider than the bulk's, so it can hold a carrier on atoms that it would leave in a thick layer.", "bonds_in_HSE06": {"broken": ["Si3–H209", "Si12–H209"], "formed": ["Si3–Si12", "O205–H209"]}, "barrier_eV": {"HSE06": 1.57, "HISS": 1.79, "r²SCAN": 1.61}, "reverse_barrier_eV": {"HSE06": 1.61, "HISS": 1.77, "r²SCAN": 1.51}, "reaction_energy_eV": {"HSE06": -0.04, "HISS": 0.02, "r²SCAN": 0.11}, "agreement_of_the_functionals": {"spread_of_the_barrier": "0.22 eV, or 14% of HSE06's barrier", "all_give_the_reaction_energy_one_sign": false}, "paths": {"HSE06": {"distance_along_it_angstrom": [0.0, 1.42, 2.72, 4.08, 5.31, 6.39, 7.6], "uncorrected_energy_eV": [0.0, 0.91, 0.32, 1.58, 0.5, 0.19, -0.07], "lengths_angstrom": {"Si3–Si12": [3.15, 2.82, 2.4, 2.38, 2.38, 2.37, 2.38], "Si3–H209": [1.65, 1.84, 2.75, 2.18, 2.25, 2.35, 2.38], "Si12–H209": [1.61, 1.53, 1.58, 2.02, 2.67, 3.4, 4.07], "O205–H209": [2.56, 2.28, 2.88, 1.43, 0.97, 0.98, 1.0]}}, "r²SCAN": {"distance_along_it_angstrom": [0.0, 1.37, 2.89, 4.48, 5.67, 6.75, 7.97], "uncorrected_energy_eV": [0.0, 0.86, 0.29, 1.62, 0.66, 0.35, 0.07], "lengths_angstrom": {"Si3–Si12": [3.17, 2.85, 2.41, 2.38, 2.38, 2.37, 2.38], "Si3–H209": [1.65, 1.79, 2.9, 2.18, 2.25, 2.35, 2.39], "Si12–H209": [1.62, 1.53, 1.58, 2.06, 2.68, 3.4, 4.08], "O205–H209": [2.56, 2.28, 3.09, 1.42, 0.98, 0.98, 1.01]}}}, "hydrogen's_vibrations_in_r²SCAN": {"moving_atoms_with_all_others_held": ["H209"], "harmonic_modes_per_cm": {"start": [581, 809, 1771], "top": ["1166i", 630, 769], "end": [758, 1218, 2922]}, "zero_point_energy_to_add_eV": {"barrier": {"H": -0.109, "D": -0.077}, "reverse_barrier": {"H": -0.217, "D": -0.153}, "reaction_energy": {"H": 0.108, "D": 0.076}}}, "rates": {"about": "Estimates as (kT/h) exp(−barrier/kT), with any zero-point term above, and with no entropy or tunnelling. They are for atoms that already lie as at that end, so the supply of a reactant isn't in them. A barrier under 0.15 eV has none, nor has a path with no top between its ends, or an end that is held or that lies over a dip. The isotope ratio is from the harmonic partition functions of the modes above. An error of 0.1 eV is a factor of 18 at 125 °C, and of 6 at 400 °C.", "forward at 125 °C": {"log10_per_second": {"HSE06": -5.6, "HISS": -8.4, "r²SCAN": -6.1}, "spread_in_decades": 2.8, "rate_over_that_with_D_for_every_moving_H": 2.6}, "forward at 400 °C": {"log10_per_second": {"HSE06": 2.2, "HISS": 0.6, "r²SCAN": 1.9}, "spread_in_decades": 1.6, "rate_over_that_with_D_for_every_moving_H": 1.8}, "reverse at 125 °C": {"log10_per_second": {"HSE06": -4.7, "HISS": -6.7, "r²SCAN": -3.4}, "spread_in_decades": 3.3, "rate_over_that_with_D_for_every_moving_H": 5.9}, "reverse at 400 °C": {"log10_per_second": {"HSE06": 2.7, "HISS": 1.5, "r²SCAN": 3.5}, "spread_in_decades": 2.0, "rate_over_that_with_D_for_every_moving_H": 2.8}}, "electrons_in_HSE06": {"gap of Si₀.₅Ge₀.₅, eV": 0.74, "start": {"iao_charges": {"H209": -0.17, "Si3": 1.31, "Si12": 0.14, "O205": -0.87}, "localised orbitals over the valence edge of Si₀.₅Ge₀.₅": [{"eV": 0.71, "spin": "both", "filling": 0.0, "largest_shares": {"Si12": 0.14, "H209": 0.07, "Si3": 0.06, "Ge11": 0.03}}]}, "top": {"iao_charges": {"H209": 0.23, "Si3": 1.05, "Si12": -0.12, "O205": -0.8}, "localised orbitals over the valence edge of Si₀.₅Ge₀.₅": [{"eV": 0.98, "spin": "both", "filling": 0.0, "largest_shares": {"H209": 0.11, "Si12": 0.07, "Ge31": 0.06, "Ge20": 0.05}}]}, "end": {"iao_charges": {"H209": 0.41, "Si3": 0.99, "Si12": -0.13, "O205": -0.73}}}, "ends_in_HSE06": {"start": [{"atom": "H209", "bonds_angstrom": {"Si12": 1.609, "Si3": 1.648}, "bond_angles_degrees": [150.5]}, {"atom": "Si3", "bonds_angstrom": {"O205": 1.611, "O160": 1.612, "H209": 1.648, "Ge11": 2.348}, "bond_angles_degrees": [96.8, 103.5, 104.3, 115.8, 115.9, 116.6]}, {"atom": "Si12", "bonds_angstrom": {"H209": 1.609, "Si17": 2.348, "Si2": 2.368, "Ge20": 2.398}, "bond_angles_degrees": [100.7, 104.9, 108.2, 108.6, 111.7, 121.5]}, {"atom": "O205", "bonds_angstrom": {"Si3": 1.611, "Si4": 1.678}, "bond_angles_degrees": [147.5]}], "end": [{"atom": "H209", "bonds_angstrom": {"O205": 0.999}}, {"atom": "Si3", "bonds_angstrom": {"O160": 1.636, "O205": 1.82, "Ge11": 2.366, "Si12": 2.38}, "bond_angles_degrees": [100.4, 107.0, 107.5, 109.6, 112.0, 119.1]}, {"atom": "Si12", "bonds_angstrom": {"Si2": 2.375, "Si3": 2.38, "Si17": 2.384, "Ge20": 2.425}, "bond_angles_degrees": [102.4, 103.8, 104.0, 114.3, 114.4, 115.7]}, {"atom": "O205", "bonds_angstrom": {"H209": 0.999, "Si3": 1.82, "Si4": 1.83}, "bond_angles_degrees": [112.1, 112.7, 134.9]}]}, "near_atoms_in_HSE06_angstrom": {"start": {"H209": [-1.55, -1.12, -0.47], "O205": [-0.73, 1.1, -1.44], "Ge20": [0.65, -0.29, 1.82], "Si12": [-0.6, -1.9, 0.57], "Si3": [-2.08, 0.28, -1.15], "Si4": [0.37, 2.26, -0.91], "Ge15": [2.04, 1.13, 0.39], "O175": [1.58, -1.86, -1.85], "Si2": [0.88, -3.0, -0.91], "O160": [-2.81, -0.39, -2.42], "Ge11": [-3.51, 1.2, 0.47], "Si19": [-2.08, 2.47, 1.91], "O161": [0.98, 3.01, -2.22], "Si10": [-0.78, 3.79, 0.47], "Si17": [-2.08, -3.1, 1.95], "O167": [1.24, -0.39, -4.02], "O187": [0.3, -4.14, -1.94], "O151": [-0.9, 1.17, -4.52], "Ge13": [2.18, -4.32, 0.53], "Si139": [-3.61, -1.67, -3.05], "Si130": [0.39, 0.42, -5.14], "O156": [-4.11, -2.63, -1.88], "O154": [-3.19, 3.96, -1.68], "Si26": [-0.68, -4.38, 3.3], "O199": [-3.05, 2.7, -4.0], "Si8": [-5.38, 2.04, -0.8], "Si112": [-2.01, 2.19, -5.15]}, "top, those over 0.1 Å from the start": {"H209": [0.0, 0.0, 0.0], "O205": [-0.51, 0.8, -1.06], "Si12": [-0.85, -1.8, 0.33], "Si3": [-1.98, -0.11, -0.9], "Ge15": [2.14, 1.2, 0.46], "O160": [-2.72, -0.53, -2.3], "O161": [0.94, 2.9, -2.22], "O156": [-4.12, -2.75, -1.92]}, "end, those over 0.1 Å from the start": {"H209": [-0.78, 1.1, -2.59], "O205": [-0.75, 1.06, -1.59], "Si12": [-0.77, -1.72, 0.35], "Si3": [-1.98, -0.1, -0.91], "O160": [-2.73, -0.56, -2.28], "Si17": [-2.07, -3.03, 1.86], "O151": [-0.87, 1.15, -4.36], "Si139": [-3.57, -1.76, -3.01], "O156": [-4.13, -2.79, -1.92]}}, "other_routes_in_r²SCAN": ["Its top lies 0.09 eV over the given one's.", "Its top lies 0.09 eV over the given one's."], "run_times": ["r²SCAN relaxation in our DFT code (208 atoms): 57 s on 16 vCPUs (AMD EPYC).", "r²SCAN single point with a search for lower states in our DFT code (208 atoms): 113 s on 16 vCPUs (AMD EPYC).", "sketches of the reaction's routes from a model of springs: 5 s on 2 vCPUs (Intel Xeon).", "searches for saddles and their ends with a learned potential, and not DFT (209 atoms): 26 s on one shared H100.", "r²SCAN single point in our DFT code, 3 runs (209 atoms): 39 to 61 s each on 16 vCPUs (AMD EPYC, Intel Xeon).", "r²SCAN relaxation of a reaction's end in our DFT code, 6 runs (209 atoms): 69 to 152 s each on 16 vCPUs (AMD EPYC, AMD EPYC 9755, Intel Xeon 6975P-C).", "r²SCAN elastic band in our DFT code, 3 runs (209 atoms): 33 to 34 s each on one H100.", "r²SCAN single point with a search for lower states in our DFT code, 3 runs (209 atoms): 11 s each on one H100.", "HSE06 relaxation in our DFT code (208 atoms): 292 s on 16 vCPUs (AMD EPYC).", "HSE06 single point with a search for lower states in our DFT code (208 atoms): 31 s on one H200.", "HSE06 relaxation of a reaction's end in our DFT code, 2 runs (209 atoms): 14 to 15 s each on one H100.", "HSE06 elastic band in our DFT code (209 atoms): 89 s on one H100.", "HSE06 single point with a search for lower states in our DFT code, 3 runs (209 atoms): 35 s each on one H100.", "HISS single point with a search for lower states in our DFT code, 4 runs (208 to 209 atoms): 47 to 64 s each on one H100.", "r²SCAN displacements of hydrogen in our DFT code, 3 runs (209 atoms): 246 to 330 s each on 16 vCPUs (AMD EPYC 9755, Intel Xeon Platinum 8488C)."]}